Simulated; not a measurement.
{"material": "amorphous SiO₂/largely crystalline HfO₂ with an oxide layer of 75% Al and 25% Eu", "family": "dipole layers between amorphous silica and largely crystalline hafnia", "design": {"dopant": "Eu", "codopant": "Al", "share": 75}, "added_cations_1e14_per_cm2": {"Al": 5.44, "Eu": 1.81}, "method": "Learned potentials made this structure. NEP89 quenched the two films, and PET-MAD relaxed them, and then, with every mass set to 25 u, melted the middle of the stack at 5000 K, held it at 3200 K for 4.5 ps, cooled it to 1400 K in 9 ps and then to 100 K, and relaxed it. r²SCAN in VASP at 420 eV (PAW, Γ point, dipole correction) then relaxed it for up to 12 steps, towards 0.12 eV/Å. Atoms tagged 0 stayed where the potentials put them, and those tagged 2 moved as one body. A threshold shift is the vacuum step of a blank, which is the same stack with a layer of HfO₂, less this stack's. The learned potential is poor for open 4f shells, so it melted Y in place of Eu, and only the DFT relaxation tells the two apart. There Eu is trivalent, with its 4f electrons held in the core, so their levels are left out of the gap. Our DFT code has no PAW file of Eu, Gd or Yb with 4f in the core, so VASP calculated these cells. The undoped ones are our DFT code's.", "check_against_measurements": "This method missed its check: for six elements, differences between mean shifts were 0.32 V off, where 0.25 was allowed and predicting no change gives 0.44. That supports a large change's direction, and not its size. The other quantities are unchecked. Measured with Al alone, in other stacks: +40 mV for each 10¹⁴/cm² (Suarez-Segovia et al., IEEE Electron Device Letters), and +0.12 V for 0.56 nm of its oxide (Zheng et al., IEEE Transactions on Electron Devices, 2022). No measured shift was compared for Eu.", "limits": "There is no silicon channel, gate metal or fixed charge, and the layer was put at the interface by hand. The potentials have no explicit long-range electrostatics. PET-MAD's energies favour large dipoles more than r²SCAN's do, so it probably exaggerates differences between layers. The slab's free faces can set its gap. The melt's height is fixed by an assumed volume for each oxide, which the added thickness mostly repeats.", "note": "This is one small glass. Its step scatters from glass to glass by 0.6 to 1.2 V, depending on the layer, so only the mean of many is a prediction. A state's shares are of its weight inside VASP's PAW spheres, and another division would give other shares.", "zero_of_the_shifts": "The blank only adds HfO₂ to HfO₂, which should shift nothing, yet its vacuum step lies 0.26 ± 0.05 V from that of the stack with no layer, for an unknown cause. So the zero of these shifts is unsure by about that much, and those from the blank were mostly more negative than the measured ones.", "threshold_shift_of_all_cells_V": {"mean": 0.061, "standard_error": 0.088, "cells": 125, "mean_from_the_stack_with_no_layer": 0.329}, "r2SCAN": {"vacuum_step_hafnia_less_silica_eV": -0.209, "slab_gap_eV": 3.893, "highest_filled_state_shares": {"Si": 0.0, "O": 0.93, "Hf": 0.05, "Al": 0.0, "Eu": 0.01}, "lowest_empty_state_shares": {"Si": 0.38, "O": 0.58, "Hf": 0.0, "Al": 0.02, "Eu": 0.02}, "threshold_shift_V": -1.723, "largest_force_left_eV_per_angstrom": 0.093, "dopants": {"Al": {"effective_coordination_number": 3.9, "oxygen_bond_angstrom": 1.777, "share_of_its_oxygens_on_Si": 0.45, "share_of_its_oxygens_on_Hf": 0.5}, "Eu": {"effective_coordination_number": 6.35, "oxygen_bond_angstrom": 2.397, "share_of_its_oxygens_on_Si": 0.14, "share_of_its_oxygens_on_Hf": 0.79}}, "Si_O_Si_bridges": 44, "oxygens_on_one_Si": 8, "O_O_bonds": 0}, "structure_from_the_learned_potentials": {"cell_angstrom": [10.5, 10.5, 29.0], "elements": "Si O O O O Si Si O O O Si O Si O O Si Si O Si Si O O O O O O O Si O O Si O O O O O O O Si O Si Si O O Si O Si O O O O Si O O O O Si O O O Si O O Si O O Si O O Si Si Si O Hf Hf O O O O O O O O Hf O Hf O O O O O Hf O Hf O Hf O O O O O Hf Hf O O Hf Hf O O O O O Hf Hf O O O O Hf Hf O O O O Hf Hf O O O O Hf Hf O O Hf Hf O Hf Hf O O O Hf O O Al O O O O O O O O Eu Al Al O Al Al Al Eu O O", "tags": "00000101101101110010101010110010110000110110010101101101111000011010010022122212111111222121212112212111221211122211112212211211122222211221221111111111111111111111", "positions_angstrom": [[2.89, 8.423, 6.005], [7.888, 6.806, 6.353], [8.286, 2.009, 7.332], [9.665, 8.575, 5.857], [4.387, 8.602, 5.43], [7.434, 1.016, 10.982], [6.776, 9.222, 8.886], [3.48, 2.393, 10.414], [8.936, 1.687, 10.967], [8.072, 8.752, 8.023], [0.495, 10.29, 12.872], [0.364, 5.301, 10.199], [1.938, 3.24, 7.072], [7.434, 10.498, 9.666], [9.599, 6.244, 13.767], [9.262, 5.656, 10.142], [1.843, 8.073, 8.546], [3.144, 2.26, 6.592], [10.178, 7.184, 12.609], [1.388, 6.0, 6.547], [6.619, 2.436, 10.892], [4.971, 0.527, 5.84], [4.48, 0.954, 13.557], [1.742, 9.541, 5.648], [8.157, 4.625, 10.677], [8.966, 5.626, 8.541], [9.345, 6.96, 11.187], [10.187, 5.168, 14.919], [0.643, 9.047, 8.005], [0.4, 2.81, 6.768], [10.408, 1.425, 10.464], [2.182, 4.626, 6.309], [5.554, 4.77, 10.944], [4.02, 6.447, 13.061], [7.006, 9.18, 5.595], [5.868, 2.868, 6.284], [1.496, 6.551, 8.078], [10.315, 5.756, 6.249], [3.661, 10.05, 13.401], [5.778, 8.51, 10.035], [8.16, 8.385, 6.428], [4.247, 1.156, 9.714], [5.276, 0.511, 10.797], [10.125, 0.452, 6.377], [8.85, 5.644, 6.918], [0.906, 2.684, 10.875], [0.329, 9.528, 6.467], [2.022, 7.623, 10.135], [4.987, 1.571, 8.344], [7.22, 0.293, 12.388], [4.087, 9.112, 14.652], [9.874, 1.693, 7.349], [0.498, 0.136, 11.261], [4.092, 9.114, 12.114], [2.157, 7.042, 5.57], [10.394, 8.739, 12.966], [4.64, 9.499, 10.67], [2.718, 4.891, 10.853], [1.264, 6.526, 12.351], [5.635, 9.435, 7.76], [4.702, 1.822, 6.751], [6.578, 3.609, 8.646], [3.113, 8.473, 7.622], [1.603, 6.163, 10.776], [8.844, 1.764, 16.259], [1.97, 3.516, 8.657], [2.201, 3.357, 10.216], [10.328, 1.296, 8.834], [8.047, 4.34, 6.454], [6.736, 3.896, 10.264], [7.188, 3.207, 7.176], [5.518, 9.542, 6.146], [3.447, 1.954, 21.743], [10.446, 0.484, 23.136], [3.183, 4.42, 19.202], [6.942, 1.954, 21.747], [5.191, 4.441, 23.512], [5.197, 6.883, 23.563], [5.238, 8.636, 19.977], [5.198, 9.691, 23.509], [3.49, 4.084, 13.399], [5.352, 3.103, 16.24], [8.701, 8.35, 19.949], [3.423, 9.402, 19.345], [8.565, 0.219, 19.189], [0.026, 4.532, 19.428], [10.443, 4.482, 21.556], [10.441, 7.205, 21.75], [10.452, 9.733, 21.551], [10.235, 0.866, 13.774], [1.699, 9.688, 23.507], [5.487, 9.541, 16.395], [3.444, 4.483, 21.557], [7.424, 3.362, 15.789], [10.444, 1.957, 21.749], [7.06, 4.452, 19.4], [1.663, 8.546, 19.945], [3.445, 7.203, 21.753], [8.692, 4.442, 23.511], [10.102, 8.099, 17.763], [6.949, 7.201, 21.744], [2.053, 1.122, 17.562], [8.455, 6.742, 17.388], [6.383, 6.044, 18.444], [1.699, 1.63, 23.559], [3.447, 0.484, 23.134], [5.062, 2.031, 17.942], [8.69, 6.886, 23.57], [5.451, 7.306, 15.82], [6.561, 10.439, 15.12], [8.731, 3.222, 19.952], [3.451, 9.728, 21.552], [6.945, 5.735, 23.14], [8.693, 3.072, 22.038], [5.141, 3.487, 19.655], [4.131, 8.348, 17.715], [3.73, 5.766, 17.829], [10.372, 3.4, 17.867], [6.944, 0.486, 23.138], [8.694, 8.321, 22.035], [6.778, 2.646, 14.09], [1.692, 4.438, 23.511], [8.698, 9.694, 23.503], [7.717, 5.306, 16.181], [9.081, 1.941, 18.266], [1.694, 8.319, 22.035], [3.526, 0.844, 19.069], [6.011, 0.216, 18.094], [2.661, 6.748, 15.209], [5.192, 1.635, 23.566], [5.194, 3.074, 22.038], [5.198, 8.32, 22.036], [1.688, 6.88, 23.565], [6.945, 9.731, 21.554], [10.44, 5.734, 23.141], [7.057, 9.391, 19.338], [1.648, 3.327, 19.974], [1.695, 3.072, 22.036], [3.442, 5.733, 23.143], [0.345, 0.886, 18.622], [8.692, 1.634, 23.565], [6.946, 4.479, 21.556], [10.384, 9.435, 19.225], [7.148, 2.934, 17.978], [1.907, 9.599, 17.718], [10.232, 2.033, 15.101], [3.452, 10.175, 9.674], [2.07, 10.274, 13.339], [7.104, 8.403, 17.524], [1.508, 5.749, 18.961], [8.811, 5.629, 19.002], [9.438, 3.703, 14.864], [3.161, 2.996, 17.748], [4.019, 0.778, 16.485], [3.601, 2.532, 15.037], [4.208, 7.354, 14.615], [5.09, 6.809, 17.511], [1.414, 1.873, 15.755], [6.399, 0.985, 13.742], [4.343, 4.962, 12.128], [2.47, 5.59, 13.868], [1.724, 7.209, 17.261], [1.148, 4.679, 14.446], [10.256, 6.054, 16.291]]}, "structure_after_r2SCAN": {"cell_angstrom": [10.5, 10.5, 29.0], "elements": "Si O O O O Si Si O O O Si O Si O O Si Si O Si Si O O O O O O O Si O O Si O O O O O O O Si O Si Si O O Si O Si O O O O Si O O O O Si O O O Si O O Si O O Si O O Si Si Si O Hf Hf O O O O O O O O Hf O Hf O O O O O Hf O Hf O Hf O O O O O Hf Hf O O Hf Hf O O O O O Hf Hf O O O O Hf Hf O O O O Hf Hf O O O O Hf Hf O O Hf Hf O Hf Hf O O O Hf O O Al O O O O O O O O Eu Al Al O Al Al Al Eu O O", "tags": "00000101101101110010101010110010110000110110010101101101111000011010010022122212111111222121212112212111221211122211112212211211122222211221221111111111111111111111", "positions_angstrom": [[2.89, 8.423, 6.005], [7.888, 6.806, 6.353], [8.286, 2.009, 7.332], [9.665, 8.575, 5.857], [4.387, 8.602, 5.43], [7.456, 0.922, 11.002], [6.776, 9.222, 8.886], [3.47, 2.326, 10.387], [8.954, 1.585, 11.022], [8.072, 8.752, 8.023], [0.414, 10.049, 12.762], [0.38, 5.201, 10.134], [1.938, 3.24, 7.072], [7.438, 10.491, 9.636], [9.551, 5.948, 13.704], [9.273, 5.529, 10.122], [1.843, 8.073, 8.546], [3.144, 2.26, 6.592], [10.114, 6.955, 12.598], [1.388, 6.0, 6.547], [6.625, 2.317, 10.856], [4.971, 0.527, 5.84], [4.383, 0.644, 13.444], [1.742, 9.541, 5.648], [8.216, 4.444, 10.635], [8.966, 5.626, 8.541], [9.305, 6.804, 11.166], [10.075, 4.771, 14.802], [0.643, 9.047, 8.005], [0.4, 2.81, 6.768], [10.406, 1.315, 10.469], [2.182, 4.626, 6.309], [5.581, 4.661, 10.935], [3.879, 6.208, 12.917], [7.006, 9.18, 5.595], [5.868, 2.868, 6.284], [1.496, 6.551, 8.078], [10.315, 5.756, 6.249], [3.554, 9.759, 13.3], [5.787, 8.449, 9.986], [8.16, 8.385, 6.428], [4.238, 1.093, 9.694], [5.234, 0.407, 10.775], [10.125, 0.452, 6.377], [8.85, 5.644, 6.918], [0.92, 2.559, 10.884], [0.329, 9.528, 6.467], [1.994, 7.573, 10.134], [4.987, 1.571, 8.344], [7.19, 0.07, 12.317], [3.935, 8.757, 14.508], [9.874, 1.693, 7.349], [0.464, -0.055, 11.151], [3.991, 8.895, 11.968], [2.157, 7.042, 5.57], [10.328, 8.51, 12.913], [4.603, 9.401, 10.597], [2.715, 4.808, 10.793], [1.204, 6.322, 12.315], [5.635, 9.435, 7.76], [4.702, 1.822, 6.751], [6.578, 3.609, 8.646], [3.113, 8.473, 7.622], [1.602, 6.084, 10.73], [8.6, 1.329, 16.021], [1.97, 3.516, 8.657], [2.181, 3.277, 10.209], [10.328, 1.296, 8.834], [8.047, 4.34, 6.454], [6.756, 3.787, 10.269], [7.188, 3.207, 7.176], [5.518, 9.542, 6.146], [3.225, 1.353, 21.457], [10.224, -0.118, 22.85], [2.984, 3.905, 18.993], [6.72, 1.352, 21.462], [4.969, 3.84, 23.227], [4.975, 6.281, 23.278], [5.013, 8.082, 19.71], [4.976, 9.089, 23.223], [3.389, 3.815, 13.216], [5.187, 2.684, 16.038], [8.461, 7.789, 19.671], [3.217, 8.938, 19.102], [8.35, -0.307, 18.988], [-0.174, 3.948, 19.172], [10.221, 3.88, 21.27], [10.219, 6.604, 21.465], [10.23, 9.131, 21.266], [10.096, 0.614, 13.598], [1.477, 9.086, 23.221], [5.316, 9.111, 16.214], [3.222, 3.881, 21.272], [7.25, 2.992, 15.616], [10.222, 1.355, 21.464], [6.873, 3.946, 19.159], [1.462, 7.979, 19.647], [3.223, 6.601, 21.468], [8.47, 3.84, 23.226], [9.88, 7.673, 17.545], [6.727, 6.6, 21.459], [1.829, 0.701, 17.432], [8.272, 6.299, 17.267], [6.235, 5.584, 18.259], [1.477, 1.028, 23.274], [3.225, -0.118, 22.848], [4.873, 1.559, 17.697], [8.468, 6.284, 23.285], [5.283, 6.874, 15.644], [6.403, 10.051, 14.981], [8.52, 2.654, 19.688], [3.229, 9.126, 21.267], [6.723, 5.134, 22.854], [8.471, 2.47, 21.752], [4.947, 2.959, 19.405], [3.932, 7.904, 17.476], [3.593, 5.311, 17.718], [10.151, 2.83, 17.606], [6.722, -0.116, 22.853], [8.472, 7.72, 21.75], [6.665, 2.333, 13.9], [1.47, 3.836, 23.226], [8.476, 9.093, 23.218], [7.551, 4.919, 16.005], [8.835, 1.399, 18.027], [1.472, 7.717, 21.75], [3.334, 0.387, 18.86], [5.811, -0.252, 17.924], [2.49, 6.374, 15.054], [4.97, 1.033, 23.28], [4.972, 2.472, 21.752], [4.976, 7.718, 21.751], [1.466, 6.278, 23.28], [6.723, 9.13, 21.269], [10.218, 5.132, 22.856], [6.832, 8.885, 19.12], [1.451, 2.719, 19.682], [1.473, 2.47, 21.75], [3.22, 5.132, 22.857], [0.09, 0.359, 18.383], [8.47, 1.033, 23.279], [6.724, 3.878, 21.271], [10.153, 8.947, 19.027], [6.956, 2.462, 17.739], [1.746, 9.191, 17.526], [10.036, 1.68, 14.984], [3.424, 10.118, 9.598], [1.975, 10.038, 13.247], [6.901, 7.944, 17.307], [1.316, 5.164, 18.787], [8.634, 5.064, 18.796], [9.292, 3.337, 14.715], [2.986, 2.554, 17.474], [3.84, 0.354, 16.297], [3.307, 2.225, 14.92], [4.023, 7.009, 14.488], [4.93, 6.372, 17.343], [1.189, 1.442, 15.637], [6.262, 0.664, 13.66], [4.293, 4.756, 12.038], [2.318, 5.261, 13.696], [1.55, 6.763, 17.153], [1.035, 4.278, 14.287], [10.119, 5.565, 16.214]]}, "run_times": ["melt and quench of 2 cells with the learned potential PET-MAD, 64 runs (164 atoms): 3,118 to 6,490 s each on 4 vCPUs (AMD EPYC).", "r²SCAN relaxation in VASP, 128 runs (164 atoms): 824 to 10,440 s each on 16 vCPUs (AMD EPYC, Intel Xeon).", "HSE06 single point in VASP, 4 runs (164 atoms): 1,146 to 2,116 s each on 16 vCPUs (AMD EPYC)."]}